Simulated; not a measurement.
{"material": "amorphous La₃₆Ti₃₅Al₂₉ oxide", "family": "amorphous high-κ oxides", "design": {"base": "Al", "second": "Ti", "second_percent": 35, "third": "La", "third_percent": 36, "fourth": null, "fourth_percent": 0, "nitrogen": 0}, "nominal_atomic_percent": {"Al": 10.84, "La": 13.46, "O": 62.62, "Ti": 13.08}, "method": "One cell of this glass, which learned potentials quenched from the melt and DFT then relaxed. One cell's values scatter about the glass's. Springs kept the hot anions from pairing. So fast a quench leaves more disorder than a real glass has, and the composition may really crystallise or unmix. VASP then calculated the cells in r²SCAN+rVV10 at one k-point, without spin. A cell counts as relaxed if no force is over 0.15 eV/Å. A learned potential proposes how the ions follow a strain or a field, and directions in which it slides are pinned. That can leave one cell's modulus a fifth too high. The moduli are Voigt's averages, an upper bound. Neighbours are counted within 1.32 times the cation's usual distance to its three nearest anions, and their means are over the cations. The mean bond length averages each kind of bond's median. The formation energy is from the elements' crystals and molecules, whose runs had their own cutoff and k-meshes, with no correction. The electrons' responses are plain r²SCAN's. The spectrum is of independent electrons on a finer mesh, with the empty bands raised by HSE06's shift. Tauc's line is fitted where α is 30,000 to 200,000 per cm, and no gap is given where it ends well below the cells' lowest transitions. The index is at 633 nm, from ε∞ in a finite field, with that spectrum's dispersion.", "check_against_measurements": {"summary": "Against measurements on dense films and bulk glasses of oxides and oxynitrides, this method's mean error, and its root-mean-square error in a change, were: density 1% low and 5% (45 cases); Young's modulus 18% low and 21% (29 cases); index 1% high and 3% (34 cases); dielectric constant κ 3% low and 37% (76 cases); Tauc gap 13% low and 23% (31 cases, and 1 with no value). Over amorphous materials of all sorts, they were 1% high and 2% for 50 bond lengths, and 1% high and 13% for 53 coordination numbers. No formation energy or thermal conductivity was compared.", "properties": {"density": {"bar": "met", "least_change_taken_as_resolved": "12%"}, "Young's modulus": {"bar": "missed, with an error in a change of 21% (23% among films), against a bar of 11% and 64% for predicting no change", "least_change_taken_as_resolved": "26%"}, "refractive index": {"bar": "missed, with an error in a change of 4.1% among films, against a bar of 3.5% and 19% for predicting no change", "least_change_taken_as_resolved": "7%"}, "dielectric constant κ": {"bar": "missed, with an error in a change of 37% (45% among films), against a bar of 15% and 90% for predicting no change", "least_change_taken_as_resolved": "57%"}, "Tauc gap": {"bar": "missed, with an error in a change of 23%, against a bar of 9% and 39% for predicting no change", "least_change_taken_as_resolved": "26%"}, "mean bond length": {"bar": "missed, with an error in a change of 2.7% among films, against a bar of 2% and 22% for predicting no change", "least_change_taken_as_resolved": "4%"}, "mean coordination number": {"bar": "missed, with an error in a change of 13% (15% among films), against a bar of 10% and 69% for predicting no change", "least_change_taken_as_resolved": "17%"}}}, "known_limit": "In the comparison with measurements, five of nine films with much La or Zr had a calculated κ of 1.6 to 1.8 times the measured one, though two of LaLuO₃ had a third too little. So a rise in κ that comes from adding either may not be real.", "atoms_in_the_cell": {"Al": 11, "La": 13, "O": 62, "Ti": 13}, "density_g_per_cm3": 4.595, "youngs_modulus_gpa": 87.865, "mean_coordination": 5.595, "mean_bond_length_angstrom": 2.152, "formation_energy_ev_per_atom": -3.465, "bulk_modulus_gpa": 82.631, "shear_modulus_gpa": 33.212, "failures": [], "structure_from_the_learned_potential": {"cubic_cell_side_angstrom": 11.089, "positions_angstrom": {"Al": [[0.988, 4.549, 9.411], [9.555, 5.378, 9.126], [0.721, 7.782, 9.69], [0.989, 8.343, 6.653], [9.519, 10.37, 6.795], [9.454, 7.793, 0.735], [2.63, 7.681, 4.081], [6.863, 3.54, 9.731], [7.434, 6.842, 9.784], [6.411, 2.442, 6.896], [7.31, 10.932, 4.769]], "La": [[3.881, 6.418, 8.861], [6.569, 8.671, 2.268], [7.584, 5.214, 1.517], [8.696, 6.983, 6.513], [3.246, 2.778, 7.316], [1.644, 0.106, 4.836], [10.832, 6.36, 3.623], [4.933, 5.183, 4.414], [0.217, 10.556, 0.822], [7.599, 10.886, 9.231], [10.333, 2.918, 6.979], [3.772, 3.671, 0.698], [7.063, 1.599, 1.971]], "O": [[4.617, 1.752, 2.391], [9.392, 4.906, 7.463], [2.818, 0.036, 0.679], [2.143, 6.034, 4.545], [7.722, 7.616, 0.259], [0.657, 4.16, 5.234], [0.902, 2.012, 3.311], [9.241, 2.456, 3.527], [6.365, 1.205, 4.336], [5.857, 3.375, 8.307], [9.67, 6.296, 1.583], [1.971, 7.651, 2.433], [0.043, 6.894, 6.097], [2.83, 10.808, 8.1], [7.894, 5.042, 10.006], [6.37, 0.665, 7.277], [6.288, 6.657, 6.005], [10.727, 8.477, 10.863], [9.968, 0.47, 8.066], [0.136, 6.088, 9.547], [6.083, 3.476, 0.236], [2.362, 7.815, 10.424], [6.375, 6.511, 2.851], [0.083, 9.96, 6.338], [4.354, 7.622, 4.327], [4.972, 10.872, 9.385], [2.86, 2.411, 4.819], [9.211, 0.425, 10.986], [8.953, 3.074, 1.035], [4.765, 8.921, 7.197], [5.17, 2.948, 5.707], [1.164, 1.343, 6.982], [1.109, 0.256, 9.831], [8.307, 9.419, 7.565], [8.891, 5.171, 4.48], [8.048, 2.229, 9.539], [1.233, 4.2, 7.698], [8.888, 7.051, 8.885], [8.964, 11.014, 5.287], [5.889, 7.073, 9.173], [4.287, 8.942, 1.56], [0.075, 10.497, 3.22], [9.413, 8.245, 4.443], [6.519, 9.381, 4.893], [7.878, 10.65, 3.078], [3.291, 4.219, 2.929], [7.965, 2.86, 6.17], [0.713, 8.961, 8.38], [2.134, 7.079, 7.415], [6.749, 3.745, 3.309], [5.913, 10.876, 1.162], [0.472, 4.322, 2.463], [4.132, 6.14, 0.723], [4.06, 0.532, 6.015], [9.381, 9.106, 1.876], [10.516, 3.642, 9.618], [2.588, 4.626, 10.019], [3.463, 5.011, 6.608], [0.109, 1.939, 0.724], [1.977, 8.811, 5.204], [3.751, 10.876, 3.624], [3.383, 2.037, 9.769]], "Ti": [[1.672, 5.596, 6.365], [3.173, 7.592, 1.0], [8.148, 3.556, 4.463], [4.205, 10.956, 1.841], [4.658, 10.692, 7.521], [0.763, 10.966, 8.112], [5.449, 8.176, 5.674], [3.162, 0.332, 9.899], [4.538, 1.513, 4.399], [10.674, 2.78, 2.271], [1.787, 3.626, 3.846], [9.535, 9.809, 3.596], [9.607, 2.206, 10.682]]}}, "structure_relaxed_by_dft": {"cubic_cell_side_angstrom": 11.033, "positions_angstrom": {"Al": [[0.999, 4.587, 9.43], [9.49, 5.388, 9.152], [0.632, 7.807, 9.621], [0.958, 8.303, 6.536], [9.469, 10.292, 6.694], [9.452, 7.717, 0.76], [2.602, 7.562, 3.99], [6.849, 3.492, 9.663], [7.377, 6.899, 9.824], [6.46, 2.421, 6.826], [7.057, 10.917, 5.423]], "La": [[3.866, 6.506, 8.745], [6.35, 8.552, 2.357], [7.544, 5.11, 1.492], [8.608, 6.933, 6.515], [3.27, 2.826, 7.225], [1.621, 0.182, 4.77], [10.687, 6.556, 3.481], [5.013, 5.081, 4.408], [0.228, 10.493, 0.9], [7.616, 10.806, 9.212], [10.312, 2.915, 7.054], [3.783, 3.674, 0.669], [7.165, 1.418, 2.023]], "O": [[4.641, 1.761, 2.389], [9.322, 4.896, 7.488], [2.794, 0.149, 0.654], [2.053, 5.929, 4.462], [7.693, 7.681, 0.373], [0.716, 4.019, 5.315], [1.115, 2.084, 3.179], [9.367, 2.417, 3.549], [6.345, 0.958, 4.251], [5.836, 3.265, 8.245], [9.633, 6.093, 1.357], [1.908, 7.539, 2.356], [0.036, 6.814, 6.05], [2.745, 10.59, 8.081], [7.785, 5.052, 9.953], [6.517, 0.593, 7.018], [6.194, 6.576, 6.04], [10.565, 8.553, 10.745], [9.885, 0.432, 8.007], [0.126, 6.109, 9.526], [6.054, 3.414, 0.206], [2.29, 7.86, 10.324], [6.429, 6.397, 2.932], [0.093, 9.955, 6.222], [4.332, 7.544, 4.227], [4.934, 10.97, 9.229], [2.94, 2.454, 4.774], [9.13, 0.405, 11.014], [8.915, 3.028, 1.063], [4.59, 8.748, 7.174], [5.253, 2.893, 5.624], [1.189, 1.324, 6.968], [1.07, 0.22, 9.779], [8.219, 9.383, 7.474], [8.888, 5.204, 4.411], [8.069, 2.217, 9.446], [1.254, 4.233, 7.728], [8.833, 7.068, 8.917], [8.795, 10.979, 5.247], [5.844, 7.235, 9.23], [4.133, 8.949, 1.562], [10.948, 10.744, 3.229], [9.294, 8.284, 4.672], [6.442, 9.32, 4.978], [7.953, 10.315, 2.744], [3.363, 4.272, 2.884], [8.009, 2.855, 6.126], [0.578, 8.896, 8.25], [2.139, 7.108, 7.295], [6.834, 3.612, 3.302], [5.846, 10.799, 1.087], [0.477, 4.389, 2.513], [4.183, 6.189, 0.697], [4.049, 0.526, 6.037], [9.908, 8.625, 2.185], [10.469, 3.676, 9.627], [2.605, 4.718, 10.016], [3.464, 5.03, 6.537], [0.162, 1.95, 0.68], [1.897, 8.737, 5.039], [3.729, 10.836, 3.603], [3.228, 2.079, 9.638]], "Ti": [[1.601, 5.563, 6.322], [3.11, 7.558, 0.94], [8.255, 3.547, 4.427], [4.179, 10.939, 1.802], [4.484, 10.54, 7.478], [0.715, 10.884, 8.054], [5.345, 8.08, 5.658], [3.074, 0.379, 9.83], [4.556, 1.496, 4.299], [10.734, 2.791, 2.278], [1.842, 3.75, 3.832], [9.421, 9.79, 3.649], [9.598, 2.19, 10.674]]}}, "run_times": ["melt and quench on the learned potential PET-MAD-S 1.6 (with VASP's single points, to correct its pressure), 6 runs (99 atoms): 4,095 to 9,598 s each on 4 vCPUs (AMD EPYC, Intel Xeon).", "r²SCAN+rVV10 relaxation in VASP, 6 runs (99 atoms): 431 to 2,386 s each on 16 vCPUs (AMD EPYC, Intel Xeon).", "r²SCAN response to a field in VASP, 4 runs (99 atoms): 2,278 to 3,212 s each on 16 vCPUs (AMD EPYC).", "r²SCAN+rVV10 force constants in VASP, 4 runs (99 atoms): 881 to 1,585 s each on 16 vCPUs (AMD EPYC).", "r²SCAN+rVV10 elastic constants in VASP, 6 runs (99 atoms): 1,432 to 3,209 s each on 16 vCPUs (AMD EPYC, Intel Xeon).", "HSE06 levels in VASP, 4 runs (99 atoms): 334 to 577 s each on 16 vCPUs (AMD EPYC).", "r²SCAN optical spectrum in VASP, 4 runs (99 atoms): 948 to 1,152 s each on 16 vCPUs (AMD EPYC, Intel Xeon)."]}